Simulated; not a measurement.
{"formula": "Sr3VO6", "space_group": "Cmc2_1", "property": "a calculation that gave no result", "of": {"calculation": "a slab", "settings": {"faces": 3, "most_electrons": 3000, "hybrid_electrons": 1650, "states": true, "thickness": 12, "hybrid": true}, "face": "(1 1 1)", "cut": "1 of 2"}, "method": {"name": "a slab, for the crystal as relaxed in r²SCAN", "program": "dft"}, "notes": ["Those differ slightly, which adds to the error of any difference between the runs, and can by itself fail a check.", "The remaining notes are on the crystal's structure and ground state.", "Where the moments lie on non-metals, the gap in r²SCAN can be far narrower than a hybrid functional's.", "r²SCAN can choose the wrong magnetic order, or give one to a crystal that really has none."], "caution": "The crystal's structure or ground state is in some doubt; see the notes after the results.", "structure": {"cell": {"a": 9.893, "b": 12.388, "c": 5.439}, "sites": [["Sr", "4a", 0, 0.1039, 0], ["Sr", "8b", 0.1938, 0.3912, 0.0339], ["V", "4a", 0, 0.3047, 0.5765], ["O", "4a", 0, 0.2939, 0.2601], ["O", "4a", 0, 0.4353, 0.6798], ["O", "8b", 0.1382, 0.2445, 0.7071], ["O", "8b", 0.1626, 0.0091, 0.2682]], "relaxed_in": "r²SCAN", "starting_structure": "a calculated one from the Alexandria database"}, "ground_state": {"method": "r²SCAN", "program": "dft", "energy_above_hull_meV_per_atom": 79, "magnetic_order": "antiferromagnetic"}, "notes_on_the_results": {"notes": ["The slab of (1 1 1) gave no values. A run needed more time or memory than it was given.", "The remaining notes are on the crystal's structure and ground state.", "In its magnetic order, a distortion strains the crystal by up to 0.4% and shifts atoms by up to 0.08 Å, which is averaged out in the structure that is given."]}, "run_times": {"this_calculation": ["The learned potential PET-OMat, first guess at the structure, which DFT may not use (40 atoms): 12 s on 4 vCPUs (AMD EPYC).", "The learned potential PET-OMat, screening and relaxations of candidate slabs, 4 runs: from 2.9 min (at most 96 atoms, 1 face) to 11 min (at most 200 atoms, 7 faces) on 16 vCPUs (AMD EPYC), summing to 22 min.", "r²SCAN single point, with its SCF unconverged, 4 runs (200 atoms, 6 k-points, spin-polarised, cell with vacuum): 78 min to 3.0 h each on 32 vCPUs (AMD EPYC), summing to 8.2 h.", "r²SCAN single point, with its SCF unconverged (120 atoms, 6 k-points, spin-polarised, cell with vacuum): 48 min on 16 vCPUs (AMD EPYC).", "r²SCAN single point, out of memory, 2 runs (200 atoms, 6 k-points, spin-polarised, cell with vacuum): 4 to 5 s each on 32 vCPUs (AMD EPYC).", "r²SCAN single point, 12 runs (spin-polarised): from 43 s (40 atoms, 24 k-points) to 9.7 min (40 atoms, 330 k-points) on 16 vCPUs (AMD EPYC), summing to 35 min.", "r²SCAN single point (120 atoms, 30 k-points, spin-polarised, cell with vacuum): 8.9 min on 32 vCPUs (AMD EPYC).", "r²SCAN relaxation in a fixed cell, 2 runs (spin-polarised, cell with vacuum): 22 min (80 atoms, 4 k-points, 7 steps) and 65 min (120 atoms, 9 k-points, 5 steps) on 16 vCPUs (AMD EPYC).", "r²SCAN single point with band energies, 3 runs (spin-polarised): from 25 s (40 atoms, 16 k-points, bands at 1 k-point) to 8.4 min (120 atoms, 9 k-points, bands at 14 k-points, cell with vacuum) on 16 vCPUs (AMD EPYC), summing to 16 min.", "HSE06 single point with band energies (40 atoms, 16 k-points, bands at 1 k-point, spin-polarised): 2.3 min on 32 vCPUs (AMD EPYC).", "HSE06 single point (80 atoms, 4 k-points, spin-polarised, cell with vacuum): 2.6 h on 32 vCPUs (AMD EPYC).", "r²SCAN single point (120 atoms, 6 k-points, spin-polarised, cell with vacuum): 47 min on 32 vCPUs (AMD EPYC).", "r²SCAN relaxation in a fixed cell, 2 runs (spin-polarised, cell with vacuum, 6 steps): 2.0 min (80 atoms, 4 k-points) and 6.6 min (120 atoms, 9 k-points) on 16 vCPUs (AMD EPYC).", "HSE06 single point, unfinished (80 atoms, 4 k-points, spin-polarised, cell with vacuum): 5.0 h on 32 vCPUs (AMD EPYC).", "Together these used 595 vCPU-hours."]}}